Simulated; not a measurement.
{"formula": "CaTiSiO5", "space_group": "C2/c", "property": "point defect", "of": {"defect": "Ti vacancy"}, "method": {"name": "r²SCAN supercell at one k-point, searched from several starting structures in PBEsol, corrected for its size, and set against HSE06's band edges", "program": "VASP 6.6.1, with our DFT code for the band edges and the permittivity, and pydefect 0.10.1 for the correction"}, "notes": ["Charges from +4 to −4 were calculated, in a supercell of 80 atoms whose images lie 9.9 Å apart. There, at one mean-value k-point, away from Γ, VASP relaxed 74 defect structures with PBEsol, and then, with r²SCAN, the best at each charge that the defect held. A relaxation stops, often at its first step in the second functional, once it is predicted to gain under 4 meV more in the first or 8 meV in the second, and that gain is counted. One that runs out of steps may have up to 50 meV left. The size correction (after Kumagai and Oba) uses a static permittivity of 13 to 191 by axis.", "At a charge of −2 or above, the vacancy's holes can bond the anions around it in many ways. So further starting structures brought those anions together, or moved one towards the empty site. The most promising new structures, if any, were also relaxed in r²SCAN, and count where it finds them clearly lower. A still lower one isn't ruled out.", "The remaining notes are on the crystal's structure and ground state.", "A measured crystal that otherwise matches it is reported with a distortion to a lower symmetry, which the calculated one lacks.", "In a wide-gap oxide of Ti, V, Nb, Ta, Mo or W, the gap in r²SCAN is typically 0 to 15% below the measured edge of absorption, by our tests."], "structure": {"cell": {"a": 6.574, "b": 8.697, "c": 7.038, "beta": 113.81}, "sites": [["Ca", "4e", 0, 0.3296, 0.25], ["Ti", "4a", 0, 0, 0], ["Si", "4e", 0, 0.681, 0.25], ["O", "4e", 0, 0.0702, 0.25], ["O", "8f", 0.1013, 0.2125, 0.6169], ["O", "8f", 0.1853, 0.4352, 0.9102]], "relaxed_in": "r²SCAN", "starting_structure": "a calculated one from the Materials Project"}, "values": {"host_band_gap_eV": 4.69, "stable_charges": null, "transition_levels": [{"charges": "+4/+3", "above_valence_band_eV": 1.1, "below_conduction_band_eV": 3.59}, {"charges": "+3/+2", "above_valence_band_eV": 1.45, "below_conduction_band_eV": 3.24}, {"charges": "+2/+1", "above_valence_band_eV": 1.45, "below_conduction_band_eV": 3.24}, {"charges": "+1/0", "above_valence_band_eV": 1.99, "below_conduction_band_eV": 2.7}, {"charges": "0/-1", "above_valence_band_eV": 2.01, "below_conduction_band_eV": 2.68}, {"charges": "-1/-2", "above_valence_band_eV": null, "below_conduction_band_eV": null}, {"charges": "-2/-4", "above_valence_band_eV": null, "below_conduction_band_eV": null}], "formation_energy_with_fermi_level_at_valence_band_top_eV": {"+4": 0.43, "+3": 1.52, "+2": 2.97, "+1": 4.42, "0": 6.41, "-1": 8.42, "-2": null, "-4": 15.3}, "formation_energy_with_fermi_level_in_mid_gap_eV": null, "growth_for_these_energies": {"favours_the_defect": "most", "chemical_potentials_from_elements_at_0_K_eV": {"Ti": -8.0}, "in_equilibrium_with": ["O₂ gas at 1000 K and 1 bar", "solid CaSiO₃ from the Materials Project"]}, "opposite_growth": {"chemical_potentials_from_elements_at_0_K_eV": {"Ti": -1.5}, "in_equilibrium_with": ["solid Ti₂O₃ from the Materials Project", "solid Ca₃Ti₂Si₃O₁₂ from the Materials Project"], "adds_to_formation_energy_eV": 6.5}, "unpaired_electrons": {"+4": 0, "+3": 1, "+2": 0, "+1": 1, "0": 2, "-1": 1, "-2": 0, "-4": 0}}, "ground_state": {"method": "r²SCAN", "program": "our DFT code", "energy_above_hull_meV_per_atom": 0, "magnetic_order": "none"}, "notes_on_the_results": {"notes": ["Aligned by the mean electrostatic potential, HSE06's valence-band top lies 0.75 eV below r²SCAN's, and its conduction-band bottom 0.48 eV above r²SCAN's, whose gap is 3.46 eV with the supercell's settings. Unless it is said below, a deep level stays put while those edges move, so its depth changes by that edge's shift.", "At a charge of −4, its 6 nearest O (at first 1.86 to 2.02 Å away) move by up to 0.4 Å outwards. At a charge of −1, with one unpaired electron and 95% of the atoms' spin on two O, one O atom nearby moves 1.0 Å, and then has 1 O at 1.32 Å, while 3 other O atoms move 0.5 to 0.7 Å. At a charge of 0, with two unpaired electrons and 86% of the atoms' spin on two O, one O atom nearby moves 1.3 Å towards the site, and then has 1 O at 1.24 Å, while one other O atom moves 0.7 Å. At a charge of +1, with one unpaired electron and 77% of the atoms' spin on two O, one O atom nearby moves 2.0 Å, into the empty site, and then has 1 O at 1.33 Å, while one other O atom moves 1.1 Å, and 3 atoms have between them formed 2 O–O bonds of 1.33 to 1.40 Å. At a charge of +2, one O atom nearby moves 1.8 Å, into the empty site, and then has 2 O at 1.35 to 1.62 Å, while one other O atom moves 1.3 Å, and 3 atoms have between them formed 2 O–O bonds of 1.35 to 1.41 Å.", "At a charge of −2 it or the atoms near it can rearrange, but the best such structure that was found misses being stable by 0.58 eV where it comes nearest: its 6 nearest O (at first 1.86 to 2.02 Å away) move by up to 0.4 Å outwards and 0.2 Å inwards, and two O have formed a bond of 1.47 Å.", "The following capture's numbers are only for information, and aren't settled, since one of its two states is never stable. At a charge of −3 the defect can capture an electron from the conduction-band bottom, which frees 2.61 eV. The atoms then move, by 2.3 amu^½ Å in mass-weighted distance, and give 1.08 eV to phonons, so the emission peaks at 1.52 eV. Of that relaxation, 0.28 eV is the correction for the cell's size, mostly for the ions' polarisation beyond it. The motion and its forces are only those within the cell. By the forces that set off that motion, the phonons' mean energy is 73 meV, and so the Huang–Rhys factor is 15. That makes the band 0.66 eV wide at half its height in the cold, and 0.70 eV at 300 K. The two states' parabolas cross 0.53 eV up, which is the classical barrier to capture without light. Any error in HSE06's gap passes into these energies. This capture is at the level (−3/−4), 2.08 eV above the valence-band top and 2.61 eV below the conduction-band bottom. That isn't among the levels above, since the state at a charge of −3 misses being stable by 0.21 eV where it comes nearest. In that state the hole traps itself. 77% of its orbital is on one O, with 6% on another O nearby. The first O's bond to Si, of 1.58 Å, lengthens by 0.09 Å, and its 2 bonds to Ca, of 2.23 to 2.27 Å, lengthen by between 0.16 and 0.26 Å.", "The closed shell at a charge of −2 came out unstable beside a stable open one, from whose structure it wasn't started. So a lower form or spin of it may have been missed, and its energy and levels aren't settled. That charge may be the lowest in mid-gap, so the energy there isn't settled. With the Fermi level at the valence-band top, Si on Ti's site and a distant vacancy of Si together cost 3.4 eV less, so there this vacancy may turn into such a pair.", "These numbers aren't settled, and are only for information. The charges that came out stable are +4, +3, +2, +1, 0, −1 and −4. With the Fermi level at the valence-band top, the formation energy came out at 11.29 eV at a charge of −2. Counted from the valence-band top, the runs put the level (−1/−4) at 2.30 eV. In mid-gap the formation energy came out at 5.93 eV.", "With the Fermi level at the valence-band top, the formation energy is 13.22 eV at a charge of −3. By these runs that charge is never stable.", "O₂ is taken as no richer than at 1000 K and 1 bar, and all else is at 0 K. With the Fermi level less than 0.86 eV below the conduction-band bottom its energy is below zero, so it would form until it had pushed the Fermi level back.", "The size correction reaches 2.0 eV, so the energy at a charge of −4 is less sure. By this method, the last hole at a charge of +4 is bound hardly more deeply, if at all, than one that traps itself in the perfect crystal, which gains 0.99 eV with its self-interaction avoided. So it may belong or pass to the host, and that charge may not be stable. The charges +2 and 0 are stable by 0.01 eV at most, which is within this method's error, so they may not all be stable. Its structure at a charge of +4 and +3 isn't described here, and may differ by bonds that are broken or made. Each charge's spin was chosen at a k-point that splits degenerate levels, and in PBEsol unless another came close there, so a higher one may be the true one. Only the nearest neighbours are listed, so longer bonds may be left out. In such a compound of Ti, HSE06's gap may be too wide as well as too narrow, and the levels' depths err with it. The edges' error also passes into the formation energies of charged states, and of those with a shallow or localised carrier."], "on_the_method": {"known_error": "This sort of defect wasn't checked systematically, but donors' levels deeper than 0.1 eV were 0.4 eV from measured ones on average, and anion vacancies' 0.6 eV; formation energies were 0.5 eV off for Schottky and Frenkel pairs, nearly all in halides, and a like calculation of neutral oxygen vacancies was 0.8 eV off."}}, "run_times": {"this_property": ["Our DFT code, r²SCAN single point (16 atoms, 48 k-points): 8 s on 4 vCPUs (AMD EPYC).", "Our DFT code, HSE06 single point with band energies (16 atoms, 30 k-points, bands at 5 k-points): 61 s on 16 vCPUs (AMD EPYC).", "Our DFT code, r²SCAN single point with band energies (16 atoms, 120 k-points, bands at 4 k-points): 12 s on 4 vCPUs (AMD EPYC).", "Our DFT code, r²SCAN DFPT Γ-point phonons, permittivity and Born charges with their ground state (16 atoms, 48 k-points, further k-points of its own for the field's response): 27 s on 16 vCPUs (AMD EPYC).", "Our DFT code, r²SCAN DFPT Γ-point phonons with their ground state (16 atoms, 245 k-points): 56 s on 16 vCPUs (AMD EPYC).", "pydefect, finite-size charge corrections, 85 runs: 2 to 11 s each on 4 vCPUs, summing to 5.0 min.", "Its runs, timed or not, include those on the perfect crystal, and any on an element, but not those behind its hull of competing phases."]}}